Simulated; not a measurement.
{"formula": "Sc3Ag4Zn4", "space_group": "Immm", "property": "orbital make-up of the electronic states", "method": {"name": "r²SCAN, with Löwdin's projections of the states", "program": "our DFT code", "known_error": "In our tests on 61 crystals, our DFT code and VASP agreed within 0.05 eV on a centre and 1 point on a share nine times in ten, but another choice of orbitals often changes a share by 10 to 60% of itself, and typically moves a centre by 0.1 eV, or by 0.3 for an early metal's d and 0.7 for a metal's p."}, "notes": ["Our DFT code projects the states on free atoms' orbitals, made orthogonal by Löwdin's method, and our own script averages over energy, so counts and shares are approximate.", "A shell's centre is the mean energy of the middle 80% of its filled states, over all its element's atoms, and its marks are the means around their 10% and 90% points. Its count includes its share of the bonds, so a formally empty shell has one too.", "In our tests against measurement (in arXiv:1505.05245 and arXiv:2007.11150), r²SCAN put the d states of Zn and Cd 1.6 to 3.2 eV too high.", "Energies are from the Fermi level, and states are counted down to −12 eV, or −17 for Sc 3d and Zn 3d. A shell may have gaps between its marks, so its centre is a mean and needn't be a level. Weight in a distant band can pull a mark far out, and the centre too.", "Densities of states are of both spins, and are converged to about 5%, except beside narrow peaks and in dips. Those at the Fermi level are averaged over about 0.1 eV, so beside a steep edge they take in its tail.", "The d shell of Sc is wide enough to take in part of the neighbours' states, so its weight in the filled states and at the Fermi level can be too high."], "caution": "Some of these results are doubtful; see the notes after them.", "structure": {"cell": {"a": 3.117, "b": 4.507, "c": 27.8}, "sites": [["Sc", "2a", 0, 0, 0], ["Sc", "4j", 0.5, 0, 0.362], ["Ag", "4i", 0, 0, 0.2669], ["Ag", "4j", 0.5, 0, 0.0914], ["Zn", "4i", 0, 0, 0.4553], ["Zn", "4j", 0.5, 0, 0.1842]], "relaxed_in": "r²SCAN", "starting_structure": "a calculated one from the Alexandria database"}, "values": {"filled_shells": {"Sc 3d": {"electrons_per_atom": 2.0, "centre_eV": -1.64, "lower_mark_eV": -5.5, "upper_mark_eV": -0.2}, "Ag 4d": {"electrons_per_atom": 9.8, "centre_eV": -5.15, "lower_mark_eV": -6.2, "upper_mark_eV": -4.1}, "Zn 3d": {"electrons_per_atom": 10.0, "centre_eV": -7.34, "lower_mark_eV": -7.6, "upper_mark_eV": -6.7}}, "states_at_the_fermi_level_per_eV_per_atom": 0.57, "mean_states_per_eV_per_atom_in_ranges_from_the_fermi_level": {"−1.5 to 0 eV": 0.5, "−0.3 to 0 eV": 0.62, "0 to 0.3 eV": 0.56, "0 to 1.5 eV": 0.59}, "shares_at_the_fermi_level_percent": {"Sc 3d": 55, "Ag 4d": 4, "Zn 3d": 1, "the rest": 40}, "states_at_the_fermi_level_per_eV_per_atom_of_its_element": {"Sc 3d": 1.15, "Ag 4d": 0.056, "Zn 3d": 0.009}}, "ground_state": {"method": "r²SCAN", "program": "our DFT code", "energy_above_hull_meV_per_atom": 74, "magnetic_order": "none"}, "notes_on_the_results": {"notes": ["Within 1.5 eV of the Fermi level the density of states, per eV and atom and averaged over about 0.1 eV, is highest (0.71) at +0.55 eV. Within 1.5 eV of the Fermi level it is lowest (0.32) at the lower end of that range.", "The rest of the states lies in shells that aren't named, such as most elements' outer s, or in no orbital, as between the atoms. At the Fermi level it is so large that the named shells are a poor description. Most metals' empty p shells aren't projected on, so their neighbours' counts and shares take in part of that weight."]}, "run_times": {"this_property": ["Our DFT code, r²SCAN single point with density of states (11 atoms, 11×11×11 k-mesh, 21×21×21 k-mesh for the density of states): 2.0 min on 16 vCPUs (AMD EPYC)."]}}